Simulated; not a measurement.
{"material": "amorphous SiO₂/largely crystalline HfO₂ with an oxide layer of P, at 10.9×10¹⁴ cations/cm²", "family": "thinner and thicker dipole layers between amorphous silica and largely crystalline hafnia", "design": {"dopant": "P", "codopant": null, "share": 50, "cations": 12}, "added_cations_1e14_per_cm2": {"P": 10.88}, "method": "Learned potentials made this structure. NEP89 quenched the two films, and PET-MAD relaxed them, and then, with every mass set to 25 u, melted the middle of the stack at 5000 K, held it at 3200 K for 4.5 ps, cooled it to 1400 K in 9 ps and then to 100 K, and relaxed it. r²SCAN at 500 eV (PAW, Γ point, dipole correction) then relaxed it for up to 12 steps, towards 0.12 eV/Å. Atoms tagged 0 stayed where the potentials put them, and those tagged 2 moved as one body. The undoped stacks' and crystalline oxides' values were calculated beforehand in the DFT code, with the same PAW files. A threshold shift is the vacuum step of a blank, which is the same stack with a layer of HfO₂, less this stack's. In trials with P alone, at eight cations a cell, no chain of bonds joined the silica to the hafnia in 3 of 16 cells. The shift of such a cell is that of two separate faces with the oxide between them, and not of a bonded gate stack. The blank's layer has as many cations as this one. What HSE06 adds to the blank is taken from a blank with eight. No cell was tested for whether bonds still join the silica to the hafnia.", "check_against_measurements": "At this dose the method failed its check. With La, Al and Y, mean shifts from the blank were 0.37 V off, where predicting no shift gives 0.29, though the three came out in the measured order. From the stack with no layer, which wasn't the check's zero, they were 0.20 V off. The measured values were interpolated or scaled from other doses, and the other elements and quantities are unchecked at this one. No measured shift was compared for P.", "limits": "There is no silicon channel, gate metal or fixed charge, and the layer was put at the interface by hand. The potentials have no explicit long-range electrostatics. PET-MAD's energies favour large dipoles more than r²SCAN's do, so it probably exaggerates differences between layers. The slab's free faces can set its gap. The melt's height is fixed by an assumed volume for each oxide, which the added thickness mostly repeats.", "note": "This is one small glass. Its step scatters from glass to glass by 0.6 to 1.2 V, depending on the layer, so only the mean of many is a prediction. A state's shares are as the DFT code divides it among the atoms, and another division would give other shares.", "zero_of_the_shifts": "The blank only adds HfO₂ to HfO₂, which should shift nothing, yet its vacuum step lies 0.41 ± 0.05 V from that of the stack with no layer, for an unknown cause. So the zero of these shifts is unsure by about that much, and those from the blank were mostly more negative than the measured ones.", "threshold_shift_of_all_cells_V": {"mean": -1.039, "standard_error": 0.156, "cells": 119, "mean_from_the_stack_with_no_layer": -0.634}, "r2SCAN": {"vacuum_step_hafnia_less_silica_eV": 0.76, "slab_gap_eV": 3.334, "highest_filled_state_shares": {"Si": 0.0, "O": 0.95, "Hf": 0.05, "P": 0.0}, "lowest_empty_state_shares": {"Si": 0.27, "O": 0.7, "Hf": 0.0, "P": 0.02}, "threshold_shift_V": -2.125, "largest_force_left_eV_per_angstrom": 0.102, "dopants": {"P": {"effective_coordination_number": 3.86, "oxygen_bond_angstrom": 1.535, "share_of_its_oxygens_on_Si": 0.23, "share_of_its_oxygens_on_Hf": 0.61}}, "Si_O_Si_bridges": 42, "oxygens_on_one_Si": 12, "O_O_bonds": 0}, "structure_from_the_learned_potentials": {"cell_angstrom": [10.5, 10.5, 32.0], "elements": "Si O O O O Si Si O O O Si O Si O O Si Si O Si Si O O O O O O O Si O O Si O O O O O O O Si O Si Si O O Si O Si O O O O Si O O O O Si O O O Si O O Si O O Si O O Si Si Si O O O O Hf O O Hf Hf O O O O O Hf O O O O O Hf O O O Hf O O O O O O Hf O O Hf Hf Hf O O O O O Hf O O Hf Hf Hf O O Hf O O Hf O O O O Hf Hf O O Hf O Hf O Hf Hf O Hf Hf O O P O P O O P O P P O O P O O O O O O O P O O O P O O O O O O O O P O P P O O P O O", "tags": "111110100100100011010101010011010011110010011010100100100001111001011011112111211211121112121122212211112122121221111112222221212122112222122222111111111111111111111111111111111111111111", "positions_angstrom": [[8.668, 3.374, 12.175], [7.609, 8.093, 12.774], [4.054, 9.14, 13.698], [1.249, 7.015, 12.363], [7.526, 4.57, 12.186], [1.683, 9.349, 5.799], [9.135, 6.942, 9.458], [3.358, 4.165, 8.395], [4.925, 0.256, 5.556], [8.199, 8.121, 10.064], [9.61, 0.079, 5.983], [5.833, 0.377, 8.023], [4.132, 0.188, 13.198], [0.012, 7.313, 8.675], [5.95, 8.423, 5.227], [5.747, 9.278, 8.293], [7.585, 2.716, 9.696], [3.4, 5.584, 12.773], [7.364, 8.308, 6.071], [6.965, 1.063, 11.972], [2.105, 6.207, 7.642], [4.473, 3.87, 14.354], [8.967, 1.576, 5.805], [10.169, 3.625, 12.75], [4.511, 8.769, 7.348], [5.462, 8.671, 9.775], [7.072, 8.589, 7.654], [4.584, 9.181, 5.754], [8.892, 3.037, 10.594], [3.133, 0.397, 11.927], [1.116, 0.447, 8.104], [5.644, 0.577, 12.746], [8.209, 4.13, 6.495], [3.106, 8.949, 5.076], [9.971, 8.609, 11.773], [1.542, 9.261, 14.492], [6.643, 1.651, 10.494], [7.961, 10.354, 11.551], [8.014, 2.541, 6.727], [8.266, 6.064, 8.396], [8.328, 8.843, 11.51], [0.682, 6.831, 7.271], [0.907, 7.991, 6.192], [1.11, 1.961, 11.246], [4.792, 7.261, 10.258], [1.533, 2.036, 8.089], [0.972, 2.589, 12.744], [8.243, 2.182, 8.299], [1.988, 5.516, 10.423], [2.145, 10.183, 7.111], [6.48, 2.259, 6.32], [2.304, 1.033, 10.67], [10.131, 0.107, 7.541], [10.202, 5.732, 6.615], [7.884, 2.089, 12.836], [7.892, 6.78, 5.902], [8.597, 5.654, 6.846], [3.987, 2.076, 7.129], [8.492, 9.428, 5.664], [9.73, 6.283, 10.941], [2.587, 6.403, 11.679], [4.068, 6.39, 9.128], [6.613, 4.049, 9.765], [5.31, 1.259, 6.76], [0.48, 10.253, 5.105], [3.389, 1.881, 9.775], [3.064, 2.584, 8.327], [1.505, 0.001, 9.643], [3.54, 7.621, 11.25], [2.675, 5.5, 8.962], [3.002, 8.763, 14.894], [6.197, 4.706, 11.223], [1.669, 3.987, 22.282], [1.531, 5.169, 14.636], [1.961, 9.351, 25.11], [6.896, 5.994, 18.777], [8.861, 5.324, 18.791], [4.053, 8.12, 22.593], [8.96, 9.351, 25.109], [0.532, 9.589, 21.646], [1.929, 6.16, 22.749], [3.712, 9.024, 26.923], [2.061, 6.338, 20.838], [3.786, 5.548, 23.28], [9.046, 5.965, 20.945], [1.957, 1.378, 24.909], [10.417, 4.283, 21.278], [9.076, 8.961, 21.604], [2.552, 9.512, 21.196], [5.46, 4.099, 25.109], [6.812, 0.143, 23.059], [8.961, 4.102, 25.112], [5.464, 6.606, 22.801], [4.525, 6.957, 18.874], [3.71, 1.332, 26.863], [0.209, 6.584, 26.874], [3.712, 10.463, 25.392], [2.42, 5.534, 17.008], [7.211, 6.582, 26.868], [1.962, 4.102, 25.107], [0.571, 7.854, 22.687], [3.669, 1.889, 21.185], [3.842, 2.726, 23.585], [5.393, 1.755, 22.839], [0.213, 3.773, 26.922], [7.094, 7.834, 22.672], [5.46, 7.878, 26.499], [0.21, 10.465, 25.393], [3.826, 2.325, 19.199], [7.209, 3.773, 26.924], [2.067, 1.306, 18.983], [0.21, 9.026, 26.922], [8.958, 1.379, 24.912], [10.471, 9.221, 16.94], [0.19, 0.051, 15.176], [8.098, 3.39, 19.652], [7.191, 5.196, 23.125], [7.148, 9.591, 21.421], [9.089, 7.071, 22.617], [8.96, 7.879, 26.5], [8.962, 6.63, 24.915], [3.712, 6.582, 26.871], [5.46, 2.627, 26.498], [5.458, 1.378, 24.912], [0.21, 1.332, 26.865], [2.26, 2.108, 22.695], [7.209, 9.024, 26.923], [1.412, 7.643, 18.373], [5.458, 6.626, 24.915], [10.485, 5.488, 23.142], [8.96, 2.627, 26.498], [1.96, 7.88, 26.503], [0.561, 2.308, 20.723], [0.096, 0.035, 19.84], [0.211, 5.217, 25.4], [5.461, 9.349, 25.107], [3.711, 5.216, 25.398], [7.211, 1.331, 26.87], [2.707, 6.03, 18.974], [7.211, 5.214, 25.397], [1.959, 6.63, 24.918], [1.961, 2.627, 26.495], [7.212, 10.465, 25.396], [3.71, 3.773, 26.923], [8.994, 3.838, 17.218], [3.844, 9.529, 21.995], [2.509, 3.286, 12.801], [7.377, 3.681, 22.623], [5.87, 6.289, 11.008], [0.181, 4.771, 19.374], [8.44, 7.925, 14.15], [10.345, 2.067, 18.323], [10.261, 7.134, 12.145], [3.829, 4.097, 13.076], [6.253, 3.31, 21.639], [5.575, 6.109, 20.894], [7.326, 2.109, 19.389], [9.462, 1.579, 16.048], [5.039, 9.979, 21.174], [0.628, 7.006, 16.061], [0.637, 1.41, 13.763], [3.742, 1.064, 14.566], [9.521, 7.047, 17.942], [1.77, 0.948, 16.16], [0.251, 7.805, 17.395], [3.536, 9.687, 16.181], [9.184, 9.24, 14.357], [4.858, 3.906, 11.827], [0.654, 1.399, 19.488], [9.577, 6.823, 13.481], [6.542, 8.206, 19.9], [7.744, 7.257, 15.224], [4.018, 1.509, 17.123], [0.731, 0.489, 22.923], [3.01, 7.188, 15.262], [7.047, 2.754, 23.766], [7.547, 0.925, 20.336], [9.174, 2.337, 17.299], [3.733, 0.072, 23.165], [1.91, 6.096, 15.696], [5.909, 6.851, 19.569], [7.917, 1.634, 17.95], [3.305, 4.145, 19.195], [3.272, 0.749, 16.066], [8.802, 3.47, 22.166], [5.849, 2.297, 19.118]]}, "structure_after_r2SCAN": {"cell_angstrom": [10.5, 10.5, 32.0], "elements": "Si O O O O Si Si O O O Si O Si O O Si Si O Si Si O O O O O O O Si O O Si O O O O O O O Si O Si Si O O Si O Si O O O O Si O O O O Si O O O Si O O Si O O Si O O Si Si Si O O O O Hf O O Hf Hf O O O O O Hf O O O O O Hf O O O Hf O O O O O O Hf O O Hf Hf Hf O O O O O Hf O O Hf Hf Hf O O Hf O O Hf O O O O Hf Hf O O Hf O Hf O Hf Hf O Hf Hf O O P O P O O P O P P O O P O O O O O O O P O O O P O O O O O O O O P O P P O O P O O", "tags": "111110100100100011010101010011010011110010011010100100100001111001011011112111211211121112121122212211112122121221111112222221212122112222122222111111111111111111111111111111111111111111", "positions_angstrom": [[8.67, 3.385, 12.165], [7.578, 8.172, 12.665], [4.076, 9.059, 13.578], [1.203, 6.978, 12.351], [7.537, 4.592, 12.163], [1.683, 9.349, 5.799], [9.131, 6.951, 9.449], [3.358, 4.165, 8.395], [4.925, 0.256, 5.556], [8.222, 8.168, 10.001], [9.61, 0.079, 5.983], [5.833, 0.377, 8.023], [4.165, 0.113, 13.119], [0.012, 7.313, 8.675], [5.95, 8.423, 5.227], [5.747, 9.278, 8.293], [7.58, 2.743, 9.684], [3.41, 5.574, 12.696], [7.364, 8.308, 6.071], [6.978, 1.069, 11.918], [2.105, 6.207, 7.642], [4.469, 3.884, 14.309], [8.967, 1.576, 5.805], [10.178, 3.617, 12.712], [4.511, 8.769, 7.348], [5.453, 8.67, 9.769], [7.072, 8.589, 7.654], [4.584, 9.181, 5.754], [8.886, 3.049, 10.58], [3.148, 0.365, 11.87], [1.116, 0.447, 8.104], [5.678, 0.491, 12.651], [8.209, 4.13, 6.495], [3.106, 8.949, 5.076], [9.987, 8.619, 11.726], [1.555, 9.215, 14.338], [6.619, 1.686, 10.461], [8.041, 10.429, 11.444], [8.014, 2.541, 6.727], [8.266, 6.064, 8.396], [8.359, 8.906, 11.439], [0.682, 6.831, 7.271], [0.907, 7.991, 6.192], [1.121, 1.981, 11.172], [4.772, 7.265, 10.264], [1.533, 2.036, 8.089], [0.986, 2.586, 12.686], [8.243, 2.182, 8.299], [1.952, 5.522, 10.397], [2.145, 10.183, 7.111], [6.48, 2.259, 6.32], [2.311, 1.024, 10.646], [10.131, 0.107, 7.541], [10.202, 5.732, 6.615], [7.855, 2.109, 12.804], [7.892, 6.78, 5.902], [8.597, 5.654, 6.846], [3.987, 2.076, 7.129], [8.492, 9.428, 5.664], [9.691, 6.287, 10.922], [2.548, 6.404, 11.656], [4.072, 6.382, 9.125], [6.625, 4.085, 9.74], [5.31, 1.259, 6.76], [0.48, 10.253, 5.105], [3.406, 1.861, 9.75], [3.064, 2.584, 8.327], [1.515, -0.018, 9.624], [3.486, 7.63, 11.211], [2.675, 5.5, 8.962], [3.001, 8.686, 14.76], [6.206, 4.724, 11.208], [1.682, 3.98, 22.093], [1.492, 5.117, 14.469], [1.972, 9.374, 24.892], [6.916, 5.994, 18.579], [8.869, 5.306, 18.616], [4.093, 8.151, 22.356], [8.971, 9.374, 24.89], [0.527, 9.588, 21.453], [1.94, 6.16, 22.544], [3.723, 9.048, 26.705], [2.096, 6.307, 20.627], [3.798, 5.571, 23.062], [9.05, 5.947, 20.725], [1.968, 1.402, 24.69], [10.434, 4.268, 21.088], [9.086, 8.939, 21.374], [2.552, 9.529, 20.989], [5.471, 4.123, 24.89], [6.815, 0.159, 22.829], [8.972, 4.126, 24.894], [5.467, 6.619, 22.587], [4.548, 6.947, 18.621], [3.721, 1.355, 26.645], [0.22, 6.607, 26.655], [3.723, 10.487, 25.174], [2.386, 5.448, 16.835], [7.222, 6.606, 26.65], [1.973, 4.126, 24.889], [0.586, 7.843, 22.458], [3.688, 1.907, 21.007], [3.856, 2.742, 23.394], [5.411, 1.78, 22.642], [0.224, 3.796, 26.704], [7.099, 7.847, 22.446], [5.471, 7.902, 26.28], [0.221, 10.489, 25.175], [3.866, 2.304, 19.051], [7.22, 3.796, 26.706], [2.1, 1.314, 18.804], [0.221, 9.05, 26.704], [8.969, 1.402, 24.694], [10.501, 9.188, 16.774], [0.224, 0.012, 15.09], [8.116, 3.387, 19.445], [7.219, 5.216, 22.896], [7.163, 9.586, 21.217], [9.095, 7.065, 22.401], [8.971, 7.902, 26.281], [8.973, 6.654, 24.696], [3.723, 6.606, 26.652], [5.471, 2.651, 26.28], [5.469, 1.401, 24.694], [0.221, 1.356, 26.647], [2.271, 2.119, 22.543], [7.22, 9.047, 26.705], [1.444, 7.612, 18.178], [5.469, 6.649, 24.697], [10.486, 5.489, 22.916], [8.972, 2.651, 26.28], [1.971, 7.903, 26.284], [0.564, 2.291, 20.532], [0.127, 0.017, 19.619], [0.222, 5.241, 25.181], [5.472, 9.373, 24.888], [3.722, 5.24, 25.179], [7.222, 1.355, 26.651], [2.755, 5.996, 18.792], [7.222, 5.238, 25.179], [1.97, 6.654, 24.7], [1.972, 2.651, 26.276], [7.223, 10.489, 25.177], [3.721, 3.797, 26.704], [9.028, 3.826, 17.003], [3.858, 9.557, 21.766], [2.536, 3.267, 12.718], [7.39, 3.696, 22.412], [5.86, 6.306, 11.007], [0.188, 4.748, 19.176], [8.358, 7.988, 14.072], [10.383, 2.062, 18.13], [10.223, 7.142, 12.128], [3.833, 4.091, 13.028], [6.271, 3.327, 21.423], [5.56, 6.117, 20.672], [7.354, 2.098, 19.192], [9.499, 1.552, 15.873], [5.047, 10.019, 20.94], [0.611, 6.96, 15.887], [0.675, 1.377, 13.659], [3.799, 0.987, 14.475], [9.521, 7.048, 17.769], [1.817, 0.886, 16.045], [0.266, 7.765, 17.234], [3.54, 9.585, 16.056], [9.139, 9.275, 14.268], [4.88, 3.901, 11.789], [0.683, 1.388, 19.302], [9.496, 6.856, 13.438], [6.531, 8.213, 19.68], [7.592, 7.337, 15.106], [4.092, 1.396, 17.002], [0.712, 0.46, 22.746], [2.988, 7.106, 15.09], [7.057, 2.788, 23.566], [7.591, 0.924, 20.134], [9.208, 2.333, 17.119], [3.74, 0.09, 22.944], [1.876, 6.032, 15.542], [5.916, 6.852, 19.355], [7.949, 1.624, 17.754], [3.359, 4.127, 19.013], [3.314, 0.651, 15.969], [8.81, 3.465, 21.958], [5.879, 2.279, 18.923]]}, "run_times": ["melt and quench of 2 cells with the learned potential PET-MAD, 64 runs (186 atoms): 3,452 to 8,199 s each on 4 vCPUs (AMD EPYC, Intel Xeon).", "r²SCAN relaxation, 126 runs (186 atoms): 158 to 898 s each on 16 vCPUs (AMD EPYC, Intel Xeon).", "HSE06 single point, 4 runs (186 atoms): 742 to 1,096 s each on 16 vCPUs (AMD EPYC)."]}